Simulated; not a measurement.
{"formula": "FrCu3O2", "space_group": "P-3m1", "property": "electric field gradients and quadrupole couplings", "method": {"name": "r²SCAN", "program": "dft", "known_error": "In our tests on 74 crystals, 83 quadrupole couplings of various elements lay typically 10% from the measured ones, and within 25% four times in five, though small ones can be far off."}, "notes": ["The gradients are for atoms at rest. Vzz is the tensor's principal value of largest size. A coupling is the size of eQVzz/h, for the isotope's tabulated quadrupole moment Q (Stone, IAEA, INDC(NDS)-0833, 2021).", "We haven't compared a gradient at Fr with measurement, so the known error doesn't cover it.", "The values leave out spin–orbit coupling.", "The remaining notes are on the crystal's structure and ground state.", "Nearly all the compounds of Fr from which the hull is built are copies of like elements' compounds, so a missing competing phase is likelier than usual.", "r²SCAN puts Cu's and Ag's filled d levels too high, so such a compound's gap is typically 0.8 to 1.5 eV too narrow, and can close."], "structure": {"cell": {"a": 5.133, "c": 5.705}, "sites": [["Fr", "1a", 0, 0, 0], ["Cu", "3f", 0.5, 0, 0.5], ["O", "2d", "1/3", "2/3", 0.3106]], "relaxed_in": "r²SCAN", "starting_structure": "a guess, made by putting other elements into another crystal's structure, with its cell estimated from like compounds, by learned potentials and a fit to DFT's volumes"}, "values": {"sites": {"Fr": {"Vzz_1e21_V_per_m2": 0.48, "asymmetry": 0.0}, "Cu": {"Vzz_1e21_V_per_m2": -7.43, "asymmetry": 0.01, "Vzz_axis": "towards a neighbouring O", "isotope": "63Cu", "quadrupole_coupling_size_MHz": 39.5, "highest_NQR_line_MHz": 19.8}, "O": {"Vzz_1e21_V_per_m2": 0.76, "asymmetry": 0.0, "isotope": "17O", "quadrupole_coupling_size_MHz": 0.471, "highest_NQR_line_MHz": 0.141}}}, "ground_state": {"method": "r²SCAN", "program": "dft", "energy_above_hull_meV_per_atom": 0, "magnetic_order": "none"}, "notes_on_the_results": {"notes": ["Among the atoms of Cu, Vzz lies along 3 different directions.", "By Löwdin's projections, Cu's d orbitals hold 9.65 electrons, and dxy + dx²−y² − (dxz + dyz)/2 − dz² is +0.31, with z along the axis of Vzz. These counts move charge from anions to cations, so they compare only between sites with like neighbours, and to about 0.03 electron. A positive imbalance makes Vzz more positive, but uneven p orbitals, which aren't counted, often outweigh it."]}, "run_times": {"this_property": ["r²SCAN single point with electric field gradients (6 atoms, 448 k-points): 14 s on 4 vCPUs (Intel Xeon).", "r²SCAN single point (6 atoms, 448 k-points): 28 s on 4 vCPUs (Intel Xeon).", "Together these used 2.8 vCPU-minutes."]}}